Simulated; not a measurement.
{"formula": "CsMnHP3O10", "space_group": "C2", "property": "magnetic ordering temperature, exchange couplings and magnons", "method": {"name": "r²SCAN+U (U = 1.7 eV on Mn) fit to collinear orders' energies, with a classical Monte Carlo", "program": "The DFT code and UppASD 6.0.2", "known_error": "On oxides and fluorides with a U it was mostly too low, and came within a quarter of the measured ordering temperature for 7 of 9 in our first test but only 1 of 11 in a second, where it gave 0.1 to 2 times the measured one, and it was far too high for a ferromagnetic iodide."}, "notes": ["The couplings are from the energies of collinear orders, with the relaxed crystal held. 10 runs were made, in cells of up to 32 atoms. The k-meshes have 18 to 24 points.", "They are fitted to E = −Σ J e·e over pairs of unit vectors, so a positive J favours parallel spins. There are 5 couplings, out to 8.8 Å, which take in those of longer bonds. They have as many terms as there are energies, so nothing tests the fit.", "The magnons are from linear spin-wave theory without anisotropy.", "The Curie–Weiss temperature is much rougher than an ordering temperature, and can have the wrong sign where couplings compete.", "A coupling's neighbours are the number of such pairs that an atom of its first site has, on average.", "With the same couplings, quantum spins S would have mean-field and Curie–Weiss temperatures (S + 1)/S times as large as these classical ones.", "With a U the couplings and magnons may still be too strong. Classical spins order too low, which can hide that in the temperature.", "The remaining notes are on the crystal's structure and ground state.", "In our tests on oxides, the gap in r²SCAN with a U missed measured ones by 0.5 eV on average, and was about as often too wide as too narrow.", "r²SCAN+U can choose the wrong magnetic order, or give one to a crystal that really has none."], "values": {"neel_temperature_K": 17, "mean_field_temperature_K": 25, "curie_weiss_temperature_K": 18, "model_keeps_the_order": true, "magnon_bandwidth_meV": 6.2, "fastest_magnon_speed_km_per_s": 0.8, "slowest_magnon_speed_km_per_s": 0.39, "mean_spins_with_what_they_induce_μB": {"Mn": 4.0}, "chief_couplings": [{"pair": "Mn–Mn", "distance_Å": 6.25, "neighbours": 4, "spins": "parallel", "J_meV": 1.44}, {"pair": "Mn–Mn", "distance_Å": 6.55, "neighbours": 2, "spins": "opposed", "J_meV": -0.43}, {"pair": "Mn–Mn", "distance_Å": 7.65, "neighbours": 4, "spins": "opposed", "J_meV": 0.0}, {"pair": "Mn–Mn", "distance_Å": 8.68, "neighbours": 2, "spins": "parallel", "J_meV": -0.06}, {"pair": "Mn–Mn", "distance_Å": 8.77, "neighbours": 2, "spins": "opposed", "J_meV": -0.01}]}, "structure": {"cell": {"a": 8.998, "b": 8.678, "c": 6.55, "beta": 113.43}, "sites": [["Cs", "2a", 0, 0, 0], ["Mn", "2b", 0, 0.6671, 0.5], ["H", "2b", 0, 0.2516, 0.5], ["P", "2a", 0, 0.5675, 0], ["P", "4c", 0.177, 0.3836, 0.3931], ["O", "4c", 0.0532, 0.2563, 0.359], ["O", "4c", 0.0653, 0.6553, 0.8584], ["O", "4c", 0.1414, 0.4526, 0.1493], ["O", "4c", 0.1492, 0.8314, 0.5204], ["O", "4c", 0.1634, 0.5139, 0.5408]], "relaxed_in": "r²SCAN+U (U = 1.7 eV on Mn)", "starting_structure": "a measured one from the Crystallography Open Database"}, "ground_state": {"method": "r²SCAN+U", "program": "dft", "energy_above_hull_meV_per_atom": 0, "magnetic_order": "antiferromagnetic"}, "notes_on_the_results": {"notes": ["All of one atom's couplings add up to: Mn +6.52 meV. In such a sum each counts as positive where it favours this order. In the model, parallel spins lie 0.88 meV per spin above this order, with the structure held.", "In the model this order is stable against every small turn, so no spiral, canting or other order lies lower."]}, "run_times": {"this_property": ["r²SCAN+U single point, 10 runs (32 atoms, spin-polarised): from 14 s (24 k-points) to 23 s (18 k-points) on 16 vCPUs (AMD EPYC), summing to 2.8 min.", "UppASD, classical Heisenberg Monte Carlo temperature scan with the model's ground state and spin waves (2 spins and 14 couplings per cell, supercells of some thousands of spins): 17 s on 16 vCPUs (Intel Xeon).", "Together these used 50 vCPU-minutes."]}}